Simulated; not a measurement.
{"formula": "DySb", "space_group": "Fm-3m", "property": "relaxed structure and formation energy", "method": {"name": "r²SCAN+rVV10", "program": "our DFT code", "known_error": "On compounds with a large volume per atom in our tests, it missed measured formation enthalpies by 0.06 eV per atom and volumes by 1.7% on average. Its competing phases and elements may have used one too. Put on one zero, their energies agreed within 0.13 meV per atom in nine of ten, but about one magnetic run in fifty ended in another state."}, "notes": ["A learned potential took the relaxation's first steps, and DFT finished it. No distortion of lower symmetry was looked for, except any that an order of spins or orbitals brings, so the crystal may be unstable against one.", "The values with spin–orbit coupling rest on a further run, with no atom moved. All the others leave it out. The coupling's change in the states at the Fermi level is from a coarse mesh of k-points, which in our tests left it up to 0.06 per eV per atom off.", "The hull is built from a list of measured and predicted phases of these elements, in the same method. Most of those were relaxed by a learned potential and then loosely by DFT, which in a few left the potential's cell as it was.", "The states at the Fermi level are averaged over about 0.1 eV.", "Our list of phases has no other structure of this formula, so none was compared.", "Dy is calculated as trivalent, with its 4f electrons held in the core, so their moment and levels are left out. Its PAW file is pslibrary's, regenerated with an added f projector that was set by agreement with VASP.", "Its values with spin–orbit coupling are our DFT code's without it, plus the changes that VASP finds in r²SCAN, since our DFT code can't add it with our PAW files that hold 4f electrons in the core."], "structure": {"cell": {"a": 6.157}, "sites": [["Dy", "4a", 0, 0, 0], ["Sb", "4b", 0.5, 0.5, 0.5]], "relaxed_in": "r²SCAN+rVV10", "before_relaxation": {"source": "a measured one from the Crystallography Open Database", "space_group": "Fm-3m", "cell": {"a": 6.153}, "sites": [["Dy", "4a", 0, 0, 0], ["Sb", "4b", 0.5, 0.5, 0.5]]}}, "values": {"formation_energy_eV_per_atom": -1.385, "energy_above_hull_meV_per_atom": 0, "band_gap_eV": 0.0, "states_at_fermi_level_per_eV_per_atom": 0.11, "unenhanced_sommerfeld_coefficient_mJ_per_K2_per_mol_of_atoms": 0.27, "density_g_per_cm3": 8.09, "volume_Å3_per_atom": 29.17, "magnetic_order_without_4f_moments": "none", "formation_energy_with_spin_orbit_eV_per_atom": -1.383, "band_gap_with_spin_orbit_eV": 0.0, "states_at_fermi_level_with_spin_orbit_per_eV_per_atom": 0.12, "dimensions_of_bonding": 3, "is_polar": false, "nearest_neighbours_Å": {"Dy–Sb": 3.08}, "neighbours": {"Dy": "6 Sb at 3.08 Å [octahedron]", "Sb": "6 Dy at 3.08 Å [octahedron]"}, "lowest_mixture_of_other_formulas": [{"formula": "Dy4Sb3", "space_group": "I-43d", "share_of_atoms": 0.7, "formation_energy_eV_per_atom": -1.19, "structure_is_from": "the Materials Project"}, {"formula": "DySb2", "space_group": "Cmce", "share_of_atoms": 0.3, "formation_energy_eV_per_atom": -0.887, "structure_is_by_analogy": true}], "energy_above_that_mixture_meV_per_atom": -287}, "measured": ["Measured at an unlisted temperature: a = 6.153 Å (Wyckoff, Crystal Structures, volume 1, 1963; COD 9008625). The relaxed volume is 0.2% larger.", "The measured magnetic order is antiferromagnetic, in a type-II pattern (quoted by Liang et al., arXiv:1805.09998, 2018). The calculation holds the 4f electrons of Dy in the core, and so leaves out their moments.", "The measured ordered moment of its Dy atoms is 9.5 μB, at 6 K (quoted by Brun et al., 1974). The calculation holds the 4f electrons of Dy in the core, and so leaves out their moments.", "The measured effective moment of the f ion is 10.8 μB, fitted above 50 K, from a Curie–Weiss fit, on a single crystal (Liang et al., arXiv:1805.09998, 2018).", "A real order can be non-collinear, or repeat over a longer distance than any of the few arrangements that are calculated.", "An ordered moment that is measured by neutrons includes the orbital part, and in an antiferromagnet is lowered by zero-point fluctuations of the spins, while a calculated one is the spin within a sphere.", "Measured: volume 29.12 Å³/atom (diffraction)."], "notes_on_the_results": {"notes": ["The formation energy is relative to hcp Dy (with weak ferromagnetic 5d moments in r²SCAN+rVV10; another order or stacking of that metal may lie slightly lower) and rhombohedral Sb.", "The relaxed crystal is itself among the listed phases, one from the Materials Project, and the Materials Project or the COD lists a sample in its space group.", "Formation energies here have false steps from one lanthanide to the next. The energy above the hull mostly cancels these steps. These calculations overstate the lanthanides' contraction. In our r²SCAN tests against measured cells, insulators' volumes were typically 2% too large with Pr or Nd and 1 to 2% too small with Dy to Tm, against 0.5% too large with Y, La or Lu.", "No lower state came from starting with parallel spins.", "Its electrons could fill whole bands, but these overlap the next by at least 1.08 eV.", "In r²SCAN+rVV10 the crystal came out without moments, but a metal with much Dy can have a lower state with weak 5d moments, as the element has. Its formation energy, and any height above the hull, would then be slightly too high."]}, "run_times": {"relaxation_and_ground_state": ["Our DFT code, r²SCAN+rVV10 single point, 4 runs (2 atoms): from 5 s (6×6×6 k-mesh, spin-polarised) to 6 s (1,024 k-points, light settings) on 4 vCPUs (AMD EPYC), summing to 21 s.", "Our DFT code, r²SCAN+rVV10 relaxation, 2 runs (2 atoms): 7 s (12×12×12 k-mesh, 4 steps) and 8 s (15×15×15 k-mesh, 3 steps) on 4 vCPUs (AMD EPYC).", "Our DFT code, r²SCAN+rVV10 single point with band energies (2 atoms, 9×9×9 k-mesh, bands at 132 k-points): 5 s on 4 vCPUs (AMD EPYC)."]}}